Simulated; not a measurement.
{"formula": "ScZr5N4", "space_group": "C2/m", "property": "surface energy and work function", "of": {"face": "(2 0 -1)", "terminations": ["Zr, with Zr at 0.12 Å and 2 N at 1.35 Å beneath it as cut", "Zr, with 2 N at 1.24 Å, Zr at 2.44 Å and Sc at 2.55 Å beneath it as cut"]}, "method": {"name": "r²SCAN on a slab", "program": "dft", "known_error": "In our r²SCAN tests, work functions were 0.2 eV too low on average and up to 0.7 (37 faces of 16 crystals), and five elements' mean surface energies within 21% of measurement; compounds' are untested."}, "notes": ["The surface stress is rough: in our test on one face of a metal, it went from 0.8 to 1.9 N/m with the mesh and the thickness.", "The cut parts a slightly buckled plane of atoms, and a face that ends in the whole plane can have very different values.", "The cut breaks 44.1 Zr–Zr (3.19 to 3.51 Å), 14.7 Zr–N (2.30 to 2.33 Å) and 3.7 Sc–Zr (3.30 Å) bonds per nm², for the two new faces together.", "The slab's two sides differ, so its energy and stress are their means, and any pair of numbers is in the order of the terminations.", "The slab is bare and stoichiometric. A learned potential (PET-OMat) chose its cut and starting positions, from which r²SCAN relaxed it, with its middle held. A reconstruction may have been missed, and no other thickness was tried."], "structure": {"cell": {"a": 13.84, "b": 3.278, "c": 6.591, "beta": 104.25}, "sites": [["Sc", "2a", 0, 0, 0], ["Zr", "2c", 0, 0, 0.5], ["Zr", "4i", 0.3316, 0, 0.6827], ["Zr", "4i", 0.3374, 0, 0.1528], ["N", "4i", 0.166, 0, 0.0833], ["N", "4i", 0.4963, 0, 0.7494]], "relaxed_in": "r²SCAN", "starting_structure": "a calculated one from the Alexandria database", "slab": {"atoms": 30, "thickness_A": 16.0, "surface_cell": {"a": 3.28, "b": 8.46, "gamma": 78.8}}}, "values": {"mean_surface_energy_J_per_m2": 2.45, "work_function_eV": [3.39, 3.76], "mean_tensile_surface_stress_averaged_over_directions_N_per_m": 1.3, "outer_atoms_move_out_from_slab_middle_A": [{"Zr": -0.23}, {"Zr": -0.15}]}, "ground_state": {"method": "r²SCAN", "program": "dft", "energy_above_hull_meV_per_atom": 66, "magnetic_order": "none"}, "notes_on_the_results": {"notes": ["Another cut of this face gives 2.38 J/m²."]}, "run_times": {"this_property": ["The learned potential PET-OMat, first guess at the structure, which DFT may not use (10 atoms): 10 s on 4 vCPUs (AMD EPYC).", "The learned potential PET-OMat, screening and relaxations of candidate slabs, 4 runs (at most 112 atoms): from 21 s (1 face) to 4.2 min (17 faces) on 16 vCPUs, summing to 6.1 min.", "r²SCAN relaxation in a fixed cell, 5 runs (cell with vacuum): from 22 s (20 atoms, 66 k-points, 5 steps) to 95 s (60 atoms, 33 k-points, 7 steps) on 16 vCPUs, summing to 5.1 min.", "r²SCAN single point, 9 runs: from 21 s (20 atoms, 153 k-points, cell with vacuum) to 1.9 min (30 atoms, 119 k-points, cell with vacuum) on 16 vCPUs (AMD EPYC), summing to 7.6 min.", "r²SCAN single point (10 atoms, 1,530 k-points): 97 s on 4 vCPUs (Intel Xeon 6975P-C).", "Together these used 5.1 vCPU-hours.", "These runs were for 5 cuts of its faces together."]}}